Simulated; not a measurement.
{"material": "amorphous SiO₂/largely crystalline HfO₂ with an oxide layer of 75% Mg and 25% Ca", "family": "dipole layers between amorphous silica and largely crystalline hafnia", "design": {"dopant": "Mg", "codopant": "Ca", "share": 25}, "added_cations_1e14_per_cm2": {"Ca": 1.81, "Mg": 5.44}, "method": "Learned potentials made this structure. NEP89 quenched the two films, and PET-MAD relaxed them, and then, with every mass set to 25 u, melted the middle of the stack at 5000 K, held it at 3200 K for 4.5 ps, cooled it to 1400 K in 9 ps and then to 100 K, and relaxed it. r²SCAN at 500 eV (PAW, Γ point, dipole correction) then relaxed it for up to 12 steps, towards 0.12 eV/Å. Atoms tagged 0 stayed where the potentials put them, and those tagged 2 moved as one body. The undoped stacks' and crystalline oxides' values were calculated beforehand in the DFT code, with the same PAW files. A threshold shift is the vacuum step of a blank, which is the same stack with a layer of HfO₂, less this stack's.", "check_against_measurements": "This method missed its check: for six elements, differences between mean shifts were 0.32 V off, where 0.25 was allowed and predicting no change gives 0.44. That supports a large change's direction, and not its size. The other quantities are unchecked. No measured shift was compared for Ca.", "limits": "There is no silicon channel, gate metal or fixed charge, and the layer was put at the interface by hand. The potentials have no explicit long-range electrostatics. PET-MAD's energies favour large dipoles more than r²SCAN's do, so it probably exaggerates differences between layers. The slab's free faces can set its gap. The melt's height is fixed by an assumed volume for each oxide, which the added thickness mostly repeats.", "note": "This is one small glass. Its step scatters from glass to glass by 0.6 to 1.2 V, depending on the layer, so only the mean of many is a prediction. A state's shares are as the DFT code divides it among the atoms, and another division would give other shares.", "zero_of_the_shifts": "The blank only adds HfO₂ to HfO₂, which should shift nothing, yet its vacuum step lies 0.26 ± 0.05 V from that of the stack with no layer, for an unknown cause. So the zero of these shifts is unsure by about that much, and those from the blank were mostly more negative than the measured ones.", "threshold_shift_of_all_cells_V": {"mean": -0.391, "standard_error": 0.074, "cells": 128, "mean_from_the_stack_with_no_layer": -0.126}, "r2SCAN": {"vacuum_step_hafnia_less_silica_eV": -1.706, "slab_gap_eV": 4.075, "highest_filled_state_shares": {"Si": 0.0, "O": 0.94, "Hf": 0.05, "Ca": 0.0, "Mg": 0.01}, "lowest_empty_state_shares": {"Si": 0.0, "O": 0.4, "Hf": 0.6, "Ca": 0.0, "Mg": 0.0}, "threshold_shift_V": 0.012, "largest_force_left_eV_per_angstrom": 0.04, "dopants": {"Ca": {"effective_coordination_number": 5.02, "oxygen_bond_angstrom": 2.373, "share_of_its_oxygens_on_Si": 0.8, "share_of_its_oxygens_on_Hf": 0.6}, "Mg": {"effective_coordination_number": 4.05, "oxygen_bond_angstrom": 1.979, "share_of_its_oxygens_on_Si": 0.3, "share_of_its_oxygens_on_Hf": 0.91}}, "Si_O_Si_bridges": 40, "oxygens_on_one_Si": 16, "O_O_bonds": 0}, "structure_from_the_learned_potentials": {"cell_angstrom": [10.5, 10.5, 28.0], "elements": "Si O O O O O Si O O O O O Si Si O Si O O O Si O O O Si O Si Si Si O O Si Si O Si Si Si O O O Si Si O Si O O Si O O O O O Si O Si O O O O Si O Si O Si O O O O O O O O O O O O O O O Hf Hf O O O O O Hf Hf Hf Hf O O O O O O O Hf O Hf Hf O Hf O Hf Hf O O O O O Hf O O O O O O Hf O O O Hf O O Hf Hf O Hf O O Hf O Hf Hf O Hf O O O O O O Hf Hf O O Ca Mg O Ca O O Mg O Mg Mg Mg Mg O O", "tags": "1101111100111111100001001000011101100010000010000010101010100010111001111112221212212121112122112122222122211121121221121211111222122122111222111111111111111111", "positions_angstrom": [[9.984, 1.592, 11.5], [0.093, 8.917, 19.01], [5.498, 1.942, 7.663], [8.861, 7.732, 10.92], [9.063, 2.781, 12.099], [3.653, 7.844, 9.811], [2.568, 6.747, 9.338], [9.465, 6.814, 14.647], [8.62, 5.064, 6.564], [3.021, 6.167, 7.87], [5.934, 1.564, 11.628], [0.233, 4.164, 13.656], [4.959, 8.53, 10.41], [9.483, 4.275, 12.65], [2.485, 6.201, 13.245], [4.833, 3.855, 15.617], [7.064, 5.822, 11.408], [2.45, 4.68, 5.661], [6.457, 4.384, 7.893], [3.416, 8.642, 6.125], [3.221, 0.674, 7.303], [8.308, 5.85, 9.086], [1.993, 8.897, 6.921], [6.089, 3.212, 6.841], [5.532, 7.904, 11.797], [8.752, 9.887, 7.186], [2.376, 6.126, 6.355], [6.188, 8.374, 7.676], [5.011, 3.895, 5.838], [3.866, 1.716, 9.792], [3.09, 5.259, 12.092], [4.485, 1.09, 11.167], [9.232, 0.253, 5.886], [8.487, 6.217, 10.664], [10.009, 8.296, 14.847], [0.744, 7.982, 7.447], [3.233, 3.182, 7.656], [9.786, 8.64, 7.358], [1.145, 7.514, 8.998], [7.53, 5.58, 7.68], [8.826, 3.444, 6.465], [0.48, 1.343, 7.504], [0.002, 1.269, 5.944], [3.533, 9.895, 5.094], [2.578, 5.694, 10.58], [3.462, 3.5, 6.057], [7.404, 2.807, 5.994], [4.726, 8.61, 7.058], [8.807, 0.345, 8.505], [3.287, 2.171, 5.15], [4.743, 5.376, 12.301], [3.953, 1.818, 8.205], [3.422, 1.249, 12.373], [2.821, 0.724, 5.697], [2.668, 3.71, 12.282], [9.991, 2.781, 5.537], [9.625, 5.245, 11.363], [9.069, 2.975, 8.007], [5.993, 6.468, 12.444], [6.768, 6.92, 7.258], [9.789, 1.638, 8.564], [0.836, 6.633, 6.517], [2.253, 2.254, 12.882], [7.237, 9.408, 7.012], [4.618, 10.008, 10.875], [10.413, 1.938, 9.983], [0.903, 1.557, 12.264], [3.229, 7.18, 5.444], [1.272, 0.677, 5.183], [6.504, 6.777, 13.948], [1.148, 8.318, 14.824], [6.123, 8.53, 9.285], [3.384, 4.864, 19.167], [4.718, 2.691, 14.476], [5.092, 10.5, 17.589], [10.022, 5.323, 22.856], [1.964, 5.329, 22.896], [7.532, 3.581, 21.088], [0.291, 3.191, 15.423], [0.816, 0.073, 22.476], [0.663, 1.822, 19.009], [10.059, 3.572, 20.899], [1.966, 8.822, 22.896], [8.293, 5.539, 19.28], [4.766, 5.335, 22.837], [1.287, 10.465, 19.087], [3.397, 8.828, 21.361], [1.774, 3.48, 18.863], [2.528, 6.8, 15.139], [3.4, 2.101, 19.258], [4.768, 1.834, 22.839], [2.863, 8.932, 19.233], [10.058, 7.075, 20.9], [4.807, 7.08, 20.879], [1.893, 10.248, 17.226], [5.128, 7.724, 17.788], [8.65, 5.33, 21.384], [4.91, 2.758, 16.882], [8.649, 1.831, 21.383], [0.817, 7.075, 22.478], [7.535, 7.082, 21.088], [6.057, 0.083, 22.471], [4.766, 8.832, 22.835], [3.622, 9.082, 17.194], [0.818, 3.574, 22.478], [2.278, 0.075, 21.078], [4.806, 3.578, 20.883], [0.765, 5.17, 19.213], [9.467, 9.103, 16.155], [7.482, 6.942, 16.827], [6.059, 3.582, 22.471], [7.798, 0.53, 17.334], [5.769, 5.085, 18.329], [7.206, 5.332, 22.9], [3.683, 10.497, 15.422], [2.281, 3.578, 21.081], [10.022, 8.831, 22.855], [7.995, 5.574, 15.286], [3.753, 5.074, 15.841], [1.968, 1.824, 22.895], [6.523, 9.725, 15.19], [6.059, 7.082, 22.468], [6.54, 1.96, 19.326], [10.258, 6.83, 17.546], [6.784, 6.753, 18.743], [5.114, 3.263, 18.87], [9.222, 4.265, 16.253], [3.398, 1.827, 21.364], [7.209, 1.834, 22.906], [7.531, 0.084, 21.089], [5.334, 0.939, 15.627], [7.206, 8.834, 22.901], [3.397, 5.33, 21.363], [6.627, 0.063, 18.835], [2.278, 7.078, 21.076], [8.649, 8.833, 21.382], [7.652, 8.752, 19.143], [7.185, 1.424, 14.387], [1.435, 3.686, 16.92], [4.805, 0.081, 20.882], [10.026, 1.824, 22.852], [10.057, 0.071, 20.897], [1.133, 7.129, 18.862], [8.45, 0.261, 15.498], [8.179, 4.596, 13.529], [4.023, 7.944, 15.375], [6.477, 3.187, 13.083], [4.065, 5.985, 17.704], [1.972, 2.189, 14.474], [7.062, 10.329, 12.591], [10.206, 1.295, 15.514], [6.291, 4.5, 15.422], [6.016, 7.88, 15.596], [2.46, 7.141, 17.276], [9.11, 8.347, 17.827], [9.664, 5.062, 18.016], [9.763, 8.997, 11.877], [1.724, 0.424, 15.41], [9.335, 9.331, 13.746], [9.126, 0.25, 11.551]]}, "structure_after_r2SCAN": {"cell_angstrom": [10.5, 10.5, 28.0], "elements": "Si O O O O O Si O O O O O Si Si O Si O O O Si O O O Si O Si Si Si O O Si Si O Si Si Si O O O Si Si O Si O O Si O O O O O Si O Si O O O O Si O Si O Si O O O O O O O O O O O O O O O Hf Hf O O O O O Hf Hf Hf Hf O O O O O O O Hf O Hf Hf O Hf O Hf Hf O O O O O Hf O O O O O O Hf O O O Hf O O Hf Hf O Hf O O Hf O Hf Hf O Hf O O O O O O Hf Hf O O Ca Mg O Ca O O Mg O Mg Mg Mg Mg O O", "tags": "1101111100111111100001001000011101100010000010000010101010100010111001111112221212212121112122112122222122211121121221121211111222122122111222111111111111111111", "positions_angstrom": [[9.806, 1.685, 11.478], [-0.217, 8.826, 18.862], [5.498, 1.942, 7.663], [8.63, 7.899, 10.83], [8.93, 2.974, 11.9], [3.558, 7.853, 9.805], [2.516, 6.727, 9.317], [9.197, 6.813, 14.567], [8.62, 5.064, 6.564], [3.021, 6.167, 7.87], [5.722, 1.572, 11.695], [0.068, 4.236, 13.612], [4.869, 8.535, 10.382], [9.335, 4.409, 12.591], [2.36, 6.177, 13.131], [4.593, 3.81, 15.503], [6.947, 5.89, 11.335], [2.45, 4.68, 5.661], [6.457, 4.384, 7.893], [3.416, 8.642, 6.125], [3.221, 0.674, 7.303], [8.298, 5.876, 9.08], [1.993, 8.897, 6.921], [6.089, 3.212, 6.841], [5.385, 7.906, 11.786], [8.752, 9.887, 7.186], [2.376, 6.126, 6.355], [6.188, 8.374, 7.676], [5.011, 3.895, 5.838], [3.791, 1.726, 9.78], [2.986, 5.208, 12.02], [4.31, 1.078, 11.173], [9.232, 0.253, 5.886], [8.369, 6.351, 10.633], [9.771, 8.282, 14.757], [0.744, 7.982, 7.447], [3.233, 3.182, 7.656], [9.786, 8.64, 7.358], [1.098, 7.496, 8.993], [7.53, 5.58, 7.68], [8.826, 3.444, 6.465], [0.48, 1.343, 7.504], [0.002, 1.269, 5.944], [3.533, 9.895, 5.094], [2.513, 5.632, 10.506], [3.462, 3.5, 6.057], [7.404, 2.807, 5.994], [4.726, 8.61, 7.058], [8.807, 0.345, 8.505], [3.287, 2.171, 5.15], [4.638, 5.326, 12.231], [3.953, 1.818, 8.205], [3.148, 1.164, 12.294], [2.821, 0.724, 5.697], [2.535, 3.668, 12.22], [9.991, 2.781, 5.537], [9.538, 5.491, 11.413], [9.069, 2.975, 8.007], [5.851, 6.457, 12.386], [6.768, 6.92, 7.258], [9.789, 1.638, 8.564], [0.836, 6.633, 6.517], [2.074, 2.248, 12.864], [7.237, 9.408, 7.012], [4.541, 10.012, 10.853], [10.407, 1.896, 9.992], [0.651, 1.599, 12.359], [3.229, 7.18, 5.444], [1.272, 0.677, 5.183], [6.313, 6.748, 13.903], [0.907, 8.274, 14.704], [6.057, 8.525, 9.284], [3.054, 4.804, 19.047], [4.514, 2.645, 14.359], [4.822, 10.434, 17.47], [9.653, 5.245, 22.724], [1.596, 5.251, 22.763], [7.164, 3.503, 20.955], [0.056, 3.192, 15.329], [0.448, -0.005, 22.343], [0.324, 1.746, 18.87], [9.69, 3.495, 20.766], [1.597, 8.744, 22.763], [7.961, 5.469, 19.156], [4.397, 5.257, 22.704], [0.955, 10.386, 18.945], [3.028, 8.75, 21.228], [1.442, 3.408, 18.76], [2.288, 6.762, 15.015], [3.07, 2.044, 19.123], [4.399, 1.756, 22.706], [2.531, 8.857, 19.105], [9.69, 6.997, 20.767], [4.438, 7.002, 20.746], [1.614, 10.198, 17.101], [4.826, 7.673, 17.715], [8.281, 5.253, 21.251], [4.642, 2.714, 16.768], [8.28, 1.753, 21.25], [0.448, 6.998, 22.345], [7.166, 7.005, 20.955], [5.689, 0.005, 22.338], [4.397, 8.754, 22.702], [3.338, 9.039, 17.077], [0.449, 3.496, 22.345], [1.91, -0.003, 20.945], [4.438, 3.5, 20.75], [0.447, 5.101, 19.136], [9.233, 9.071, 16.079], [7.202, 6.93, 16.761], [5.69, 3.504, 22.338], [7.517, 0.486, 17.234], [5.449, 5.028, 18.244], [6.837, 5.254, 22.768], [3.438, 10.469, 15.312], [1.912, 3.5, 20.948], [9.653, 8.753, 22.722], [7.756, 5.561, 15.233], [3.507, 5.02, 15.717], [1.599, 1.746, 22.762], [6.282, 9.708, 15.043], [5.69, 7.004, 22.335], [6.221, 1.888, 19.214], [9.975, 6.714, 17.411], [6.449, 6.705, 18.672], [4.805, 3.197, 18.755], [8.958, 4.207, 16.159], [3.029, 1.749, 21.231], [6.84, 1.756, 22.773], [7.162, 0.006, 20.956], [5.097, 0.895, 15.519], [6.837, 8.756, 22.768], [3.028, 5.252, 21.23], [6.349, 0.001, 18.716], [1.909, 7.0, 20.943], [8.28, 8.755, 21.249], [7.365, 8.688, 19.047], [7.015, 1.426, 14.332], [1.167, 3.689, 16.827], [4.437, 0.003, 20.749], [9.657, 1.746, 22.719], [9.688, -0.007, 20.764], [0.84, 7.052, 18.72], [8.25, 0.255, 15.418], [8.004, 4.629, 13.463], [3.771, 7.911, 15.277], [6.33, 3.193, 13.057], [3.765, 5.92, 17.59], [1.812, 2.233, 14.46], [6.831, 10.282, 12.562], [9.996, 1.284, 15.413], [6.055, 4.458, 15.323], [5.764, 7.87, 15.495], [2.173, 7.073, 17.141], [8.788, 8.204, 17.685], [9.36, 4.966, 17.946], [9.567, 9.142, 11.798], [1.494, 0.442, 15.314], [9.108, 9.347, 13.675], [8.881, 0.393, 11.551]]}, "run_times": ["melt and quench of 2 cells with the learned potential PET-MAD, 64 runs (160 atoms): 2,763 to 6,867 s each on 4 vCPUs (AMD EPYC).", "r²SCAN relaxation, 128 runs (160 atoms): 96 to 1,149 s each on 16 vCPUs (AMD EPYC, Intel Xeon).", "HSE06 single point, 4 runs (160 atoms): 396 to 776 s each on 16 vCPUs (AMD EPYC, Intel Xeon)."]}